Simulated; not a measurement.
{"formula": "RhPd6Ag", "space_group": "P4/mmm", "property": "optical response and colour of a metal", "method": {"name": "r²SCAN", "program": "dft", "known_error": "In our tests on 21 metals, its reflectance near 633 nm missed the measured one by 4 percentage points in the median, but by 19 to 28 in copper, TiN and AuAl₂, and in an earlier test by 38 in VN."}, "notes": ["The spectrum is that of independent particles, without local fields or spin–orbit coupling. The free electrons' damping isn't calculated, but taken as 0.1 eV. The transitions between bands are smeared by 0.1 eV, and their lifetimes, which would smooth peaks and dips, are left out.", "A reflectance is a flat surface's at normal incidence, and the colour is that of its mirror reflection in daylight. They and ε are means over polarisations. The film is free-standing and has that mean ε, and the sunlight is AM1.5G. The sphere is far smaller than the wavelength, and a value for a range is a mean over photon energy.", "These are the figures of the magnetic order that is given, and can change much with that order. The plasma energy and colour can be far off if the moments are false.", "The lowest plasmon is taken as the first energy at which ε₁ rises through zero with an ε₂ under 2, or under 5 if that zero is sharp. The strongest peak of energy loss can lie far higher.", "The remaining notes are on the crystal's structure and ground state.", "r²SCAN can give a metal moments that are too large, or that the real one lacks, and can choose the wrong order."], "caution": "The crystal's structure or ground state is in some doubt; see the notes after the results.", "values": {"unscreened_plasma_energy_of_free_electrons_eV": 5.07, "least_unscreened_plasma_energy_over_polarisations_eV": 4.36, "polarisation_of_plasmon_and_onset": "across c", "lowest_plasmon_eV": 7.63, "interband_onset_eV": null, "reflectance_percent": {"450 nm": 67, "550 nm": 69, "633 nm": 72, "650 nm": 72}, "permittivity_at_633_nm": {"ε1": -17, "ε2": 22}, "interband_ε2": {"0.5 eV": 105, "0.75 eV": 84, "1 eV": 65, "1.25 eV": 41, "1.5 eV": 31, "2 eV": 20, "3 eV": 9.9, "5 eV": 4.9}, "plasmonic_quality_−ε1/ε2_at_633_nm": 0.78, "colour_CIELAB": {"L*": 87, "a*": 1, "b*": 2, "C*": 3}, "sunlight_absorbed_by_an_opaque_piece_percent": 27, "daylight_through_a_10_nm_film_percent": 21, "width_of_hyperbolic_range_eV": 0.0, "absorption_of_a_small_sphere_in_water_um2_per_um3": {"400 to 700 nm": 15, "700 to 1350 nm": 2.9}, "mean_interband_ε2_from_800_to_2500_nm": 62}, "structure": {"cell": {"a": 3.926, "c": 7.85}, "sites": [["Rh", "1a", 0, 0, 0], ["Pd", "1c", 0.5, 0.5, 0], ["Pd", "1d", 0.5, 0.5, 0.5], ["Pd", "4i", 0, 0.5, 0.2434], ["Ag", "1b", 0, 0, 0.5]], "relaxed_in": "r²SCAN", "starting_structure": "a calculated one from the Alexandria database"}, "ground_state": {"method": "r²SCAN", "program": "dft", "energy_above_hull_meV_per_atom": 38, "magnetic_order": "ferromagnetic"}, "notes_on_the_results": {"notes": ["The free electrons' plasma energy is 5.07 eV (5.4 across c and 4.4 along c). The plasmon is given for light polarised across c, where the crystal conducts best. With the transitions between bands, the lowest plasmon lies at 7.63 eV, where that polarisation's ε₁ rises through zero and ε₂, with the free electrons' part, is 1.7. By axis, the lowest plasmons are: 7.63 eV across c and 7.65 eV along c.", "For light polarised across c, the ε₂ of the transitions between bands is already over 1 at 0.3 eV, the lowest energy that is looked at, so no onset is given. A clear window, in which it stays under 1 just above the plasmon, is looked for only where the plasmon lies under 5 eV.", "The absorption of a small sphere of it in water has no strong, clear peak between 0.5 and 5 eV, but rises to 105 μm² per μm³ by 5 eV. The sphere's plasmon needs ε₁ near −3.5 and a small ε₂.", "The remaining notes are on the crystal's structure and ground state.", "The ground state leaves out spin–orbit coupling, which is strong on Rh, and can change or remove the moments, and with them the order and any gap."]}, "run_times": {"this_property": ["r²SCAN single point with independent-particle optics (8 atoms, 784 k-points, 196-point k-mesh for the optics, 149 bands, k·p interpolation between the k-points, spin-polarised): 3.0 min on 4 vCPUs (AMD EPYC)."]}}